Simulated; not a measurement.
{"material": "amorphous Si₉₄Al₆ oxide", "family": "silicate glasses and oxynitrides", "design": {"base": "Si", "second": "Al", "second_percent": 6, "third": null, "third_percent": 0, "fourth": null, "fourth_percent": 0, "nitrogen": 0}, "nominal_atomic_percent": {"Al": 2.02, "O": 66.33, "Si": 31.65}, "method": "One cell of this glass, which learned potentials quenched from the melt and DFT then relaxed. One cell's values scatter about the glass's. Springs kept the hot anions from pairing. So fast a quench leaves more disorder than a real glass has, and the composition may really crystallise or unmix. VASP then calculated the cells in r²SCAN+rVV10 at one k-point, without spin. A cell counts as relaxed if no force is over 0.15 eV/Å. A learned potential proposes how the ions follow a strain or a field, and directions in which it slides are pinned. That can leave one cell's modulus a fifth too high. The moduli are Voigt's averages, an upper bound. Neighbours are counted within 1.32 times the cation's usual distance to its three nearest anions, and their means are over the cations. The mean bond length averages each kind of bond's median. The formation energy is from the elements' crystals and molecules, whose runs had their own cutoff and k-meshes, with no correction. The electrons' responses are plain r²SCAN's. The spectrum is of independent electrons on a finer mesh, with the empty bands raised by HSE06's shift. Tauc's line is fitted where α is 30,000 to 200,000 per cm, and no gap is given where it ends well below the cells' lowest transitions. The index is at 633 nm, from ε∞ in a finite field, with that spectrum's dispersion.", "check_against_measurements": {"summary": "Against measurements on dense films and bulk glasses of oxides and oxynitrides, this method's mean error, and its root-mean-square error in a change, were: density 1% low and 5% (45 cases); Young's modulus 18% low and 21% (29 cases); index 1% high and 3% (34 cases); dielectric constant κ 3% low and 37% (76 cases); Tauc gap 13% low and 23% (31 cases, and 1 with no value). Over amorphous materials of all sorts, they were 1% high and 2% for 50 bond lengths, and 1% high and 13% for 53 coordination numbers. No formation energy or thermal conductivity was compared.", "properties": {"density": {"bar": "met", "least_change_taken_as_resolved": "12%"}, "Young's modulus": {"bar": "missed, with an error in a change of 21% (23% among films), against a bar of 11% and 64% for predicting no change", "least_change_taken_as_resolved": "26%"}, "refractive index": {"bar": "missed, with an error in a change of 4.1% among films, against a bar of 3.5% and 19% for predicting no change", "least_change_taken_as_resolved": "7%"}, "dielectric constant κ": {"bar": "missed, with an error in a change of 37% (45% among films), against a bar of 15% and 90% for predicting no change", "least_change_taken_as_resolved": "57%"}, "Tauc gap": {"bar": "missed, with an error in a change of 23%, against a bar of 9% and 39% for predicting no change", "least_change_taken_as_resolved": "26%"}, "mean bond length": {"bar": "missed, with an error in a change of 2.7% among films, against a bar of 2% and 22% for predicting no change", "least_change_taken_as_resolved": "4%"}, "mean coordination number": {"bar": "missed, with an error in a change of 13% (15% among films), against a bar of 10% and 69% for predicting no change", "least_change_taken_as_resolved": "17%"}}}, "atoms_in_the_cell": {"Al": 2, "O": 67, "Si": 32}, "density_g_per_cm3": 2.285, "youngs_modulus_gpa": 72.604, "mean_coordination": 4.029, "mean_bond_length_angstrom": 1.628, "formation_energy_ev_per_atom": -2.964, "static_dielectric_constant": 4.108, "refractive_index": 1.479, "tauc_gap_ev": 7.472, "bulk_modulus_gpa": 41.937, "shear_modulus_gpa": 29.966, "electronic_dielectric_constant": 2.164, "hse06_gap_between_levels_at_gamma_ev": 6.308, "failures": [], "structure_from_the_learned_potential": {"cubic_cell_side_angstrom": 11.391, "positions_angstrom": {"Al": [[8.229, 8.07, 3.26], [11.338, 3.485, 5.043]], "O": [[11.365, 8.072, 5.188], [2.884, 5.557, 9.527], [3.885, 8.466, 4.744], [4.523, 3.24, 7.306], [7.123, 6.907, 10.19], [3.651, 4.21, 5.001], [0.28, 5.385, 9.242], [3.633, 8.289, 2.203], [5.633, 10.403, 5.385], [10.567, 5.741, 0.354], [7.959, 10.146, 8.424], [7.499, 0.387, 1.168], [8.182, 9.377, 11.076], [9.636, 0.752, 8.086], [2.174, 4.456, 7.358], [9.116, 7.879, 9.078], [4.173, 9.694, 0.084], [8.935, 5.282, 9.755], [4.45, 5.818, 6.875], [0.748, 2.566, 0.885], [0.001, 5.465, 5.347], [5.744, 8.091, 6.518], [11.165, 3.36, 3.316], [7.226, 2.872, 0.792], [10.039, 3.645, 6.206], [1.041, 2.289, 5.584], [4.503, 0.664, 7.882], [5.479, 10.248, 2.239], [10.389, 10.103, 1.102], [1.522, 10.127, 0.085], [1.935, 6.897, 3.915], [2.582, 8.066, 10.205], [0.402, 7.921, 0.935], [4.334, 6.136, 3.401], [3.665, 9.715, 7.009], [10.031, 9.802, 6.801], [9.265, 7.786, 1.655], [8.854, 1.21, 10.587], [9.413, 6.055, 7.488], [0.255, 0.85, 2.722], [8.088, 11.329, 6.041], [1.952, 0.352, 7.23], [10.52, 3.454, 10.508], [0.085, 1.118, 10.089], [6.959, 6.234, 7.839], [5.293, 3.827, 2.632], [7.852, 4.309, 2.904], [10.648, 10.498, 4.385], [7.997, 9.664, 2.359], [1.086, 9.774, 2.662], [6.097, 8.035, 1.035], [10.938, 6.467, 2.993], [9.612, 2.029, 1.592], [1.776, 11.282, 4.661], [4.573, 6.512, 11.165], [6.117, 1.578, 5.961], [2.901, 10.595, 9.379], [7.027, 0.414, 3.738], [8.877, 8.614, 4.713], [7.156, 6.8, 3.392], [10.135, 10.304, 9.786], [6.589, 5.386, 0.882], [8.789, 5.623, 5.003], [3.574, 1.487, 5.562], [4.671, 7.453, 8.778], [6.183, 4.871, 4.844], [1.653, 3.232, 9.767]], "Si": [[3.664, 4.442, 6.639], [5.511, 6.852, 7.531], [0.543, 9.514, 1.174], [8.931, 10.889, 7.322], [8.819, 9.357, 9.559], [3.434, 7.451, 3.585], [8.984, 9.34, 1.046], [4.723, 9.178, 5.916], [10.03, 0.547, 9.658], [1.713, 4.644, 8.936], [10.703, 6.867, 1.458], [4.838, 9.003, 1.383], [4.694, 1.76, 6.7], [3.663, 6.896, 9.904], [0.399, 6.748, 4.368], [11.128, 2.268, 2.151], [3.248, 11.012, 7.885], [2.8, 9.61, 10.624], [0.593, 10.981, 3.633], [8.261, 6.47, 8.847], [10.418, 5.033, 10.253], [6.693, 0.222, 5.315], [2.019, 1.061, 5.757], [6.707, 4.063, 1.771], [4.822, 4.705, 3.958], [9.78, 5.225, 6.213], [0.474, 2.574, 10.677], [6.897, 10.967, 2.393], [6.17, 6.696, 0.047], [7.52, 5.39, 4.081], [10.222, 9.229, 5.302], [8.342, 1.696, 0.662]]}}, "structure_relaxed_by_dft": {"cubic_cell_side_angstrom": 11.374, "positions_angstrom": {"Al": [[8.21, 8.049, 3.251], [11.315, 3.481, 5.035]], "O": [[11.347, 8.056, 5.184], [2.867, 5.553, 9.514], [3.899, 8.455, 4.726], [4.519, 3.256, 7.294], [7.112, 6.907, 10.177], [3.633, 4.197, 4.984], [0.262, 5.368, 9.216], [3.621, 8.27, 2.188], [5.635, 10.403, 5.365], [10.543, 5.728, 0.347], [7.944, 10.138, 8.415], [7.502, 0.369, 1.158], [8.164, 9.371, 11.064], [9.64, 0.749, 8.068], [2.16, 4.453, 7.338], [9.104, 7.862, 9.075], [4.182, 9.678, 0.079], [8.906, 5.256, 9.732], [4.426, 5.831, 6.838], [0.756, 2.572, 0.889], [11.371, 5.45, 5.341], [5.745, 8.096, 6.514], [11.14, 3.363, 3.311], [7.219, 2.855, 0.785], [10.017, 3.628, 6.201], [1.046, 2.3, 5.574], [4.511, 0.673, 7.878], [5.473, 10.232, 2.249], [10.373, 10.101, 1.111], [1.53, 10.127, 0.101], [1.937, 6.885, 3.916], [2.564, 8.058, 10.202], [0.394, 7.914, 0.929], [4.332, 6.122, 3.395], [3.656, 9.721, 6.983], [10.017, 9.774, 6.801], [9.25, 7.777, 1.653], [8.848, 1.196, 10.561], [9.389, 6.054, 7.471], [0.267, 0.848, 2.721], [8.087, 11.314, 6.025], [1.953, 0.381, 7.243], [10.502, 3.435, 10.492], [0.102, 1.104, 10.085], [6.93, 6.212, 7.837], [5.286, 3.806, 2.624], [7.843, 4.297, 2.899], [10.623, 10.484, 4.382], [7.987, 9.649, 2.369], [1.082, 9.75, 2.675], [6.097, 8.021, 1.043], [10.925, 6.458, 2.988], [9.607, 2.011, 1.584], [1.768, 11.26, 4.68], [4.564, 6.505, 11.147], [6.122, 1.596, 5.954], [2.914, 10.583, 9.37], [7.026, 0.44, 3.723], [8.861, 8.59, 4.702], [7.13, 6.784, 3.387], [10.129, 10.278, 9.769], [6.583, 5.369, 0.876], [8.781, 5.614, 4.988], [3.577, 1.488, 5.565], [4.651, 7.448, 8.761], [6.171, 4.846, 4.841], [1.653, 3.229, 9.748]], "Si": [[3.649, 4.447, 6.618], [5.493, 6.85, 7.512], [0.544, 9.507, 1.181], [8.924, 10.872, 7.309], [8.803, 9.342, 9.547], [3.432, 7.437, 3.575], [8.967, 9.338, 1.049], [4.723, 9.18, 5.9], [10.033, 0.54, 9.64], [1.702, 4.64, 8.916], [10.684, 6.854, 1.452], [4.833, 8.991, 1.384], [4.701, 1.771, 6.698], [3.647, 6.892, 9.892], [0.401, 6.735, 4.365], [11.118, 2.263, 2.15], [3.25, 11.009, 7.878], [2.799, 9.604, 10.615], [0.594, 10.966, 3.64], [8.238, 6.458, 8.834], [10.389, 5.014, 10.233], [6.696, 0.241, 5.301], [2.018, 1.069, 5.76], [6.699, 4.046, 1.764], [4.811, 4.685, 3.947], [9.76, 5.21, 6.205], [0.482, 2.566, 10.665], [6.891, 10.953, 2.392], [6.163, 6.684, 0.052], [7.505, 5.376, 4.077], [10.202, 9.211, 5.298], [8.337, 1.683, 0.65]]}}, "run_times": ["melt and quench on the learned potential PET-MAD-S 1.6 (with VASP's single points, to correct its pressure), 6 runs (101 atoms): 4,944 to 7,019 s each on 4 vCPUs (AMD EPYC).", "r²SCAN+rVV10 relaxation in VASP, 6 runs (101 atoms): 194 to 413 s each on 16 vCPUs (AMD EPYC, Intel Xeon).", "r²SCAN response to a field in VASP, 4 runs (101 atoms): 1,042 to 2,317 s each on 16 vCPUs (AMD EPYC).", "r²SCAN+rVV10 force constants in VASP, 4 runs (101 atoms): 458 to 808 s each on 16 vCPUs (AMD EPYC, Intel Xeon).", "r²SCAN+rVV10 elastic constants in VASP, 6 runs (101 atoms): 796 to 1,877 s each on 16 vCPUs (AMD EPYC).", "HSE06 levels in VASP, 4 runs (101 atoms): 151 to 207 s each on 16 vCPUs (AMD EPYC).", "r²SCAN optical spectrum in VASP, 4 runs (101 atoms): 514 to 1,076 s each on 16 vCPUs (AMD EPYC).", "r²SCAN response to a field in VASP (again, by damped steps, as the Born charges had missed their sum rule), 3 runs (101 atoms): 1,732 to 3,153 s each on 16 vCPUs (AMD EPYC, Intel Xeon)."]}